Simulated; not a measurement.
{"formula": "La4NiAg3", "space_group": "P4/mmm", "property": "orbital make-up of the electronic states", "method": {"name": "r²SCAN, with Löwdin's projections of the states", "program": "our DFT code", "known_error": "In our tests on 61 crystals, our DFT code and VASP agreed within 0.05 eV on a centre and 1 point on a share nine times in ten, but another choice of orbitals often changes a share by 10 to 60% of itself, and typically moves a centre by 0.1 eV, or by 0.3 for an early metal's d and 0.7 for a metal's p."}, "notes": ["Our DFT code projects the states on free atoms' orbitals, made orthogonal by Löwdin's method, and our own script averages over energy, so counts and shares are approximate.", "A shell's centre is the mean energy of the middle 80% of its filled states, over all its element's atoms, and its marks are the means around their 10% and 90% points. Its count includes its share of the bonds, so a formally empty shell has one too.", "Energies are from the Fermi level, and states are counted down to −12 eV, or −17 for La 5d. A shell may have gaps between its marks, so its centre is a mean and needn't be a level. Weight in a distant band can pull a mark far out, and the centre too.", "Densities of states are of both spins, and are converged to about 5%, except beside narrow peaks and in dips. Those at the Fermi level are averaged over about 0.1 eV, so beside a steep edge they take in its tail.", "The rest of the states lies in shells that aren't named, such as most elements' outer s, or in no orbital, as between the atoms. Most metals' empty p shells aren't projected on, so their neighbours' counts and shares take in part of that weight.", "The d shell of La is wide enough to take in part of the neighbours' states, so its weight in the filled states and at the Fermi level can be too high.", "The f shell of La is empty in the free atom, so its count is mixed in from other states, and its weight in the filled states and at the Fermi level depends much on the projection."], "values": {"filled_shells": {"La 5d": {"electrons_per_atom": 2.3, "centre_eV": -1.78, "lower_mark_eV": -4.5, "upper_mark_eV": -0.2}, "La 4f": {"electrons_per_atom": 0.2, "centre_eV": -1.43, "lower_mark_eV": -4.6, "upper_mark_eV": -0.1}, "Ni 3d": {"electrons_per_atom": 8.8, "centre_eV": -1.69, "lower_mark_eV": -2.1, "upper_mark_eV": -1.1}, "Ag 4d": {"electrons_per_atom": 9.7, "centre_eV": -5.1, "lower_mark_eV": -5.4, "upper_mark_eV": -4.8}}, "states_at_the_fermi_level_per_eV_per_atom": 0.92, "mean_states_per_eV_per_atom_in_ranges_from_the_fermi_level": {"−1.5 to 0 eV": 0.64, "−0.3 to 0 eV": 0.92, "0 to 0.3 eV": 1.0, "0 to 1.5 eV": 1.21}, "shares_at_the_fermi_level_percent": {"La 5d": 63, "Ni 3d": 7, "La 4f": 7, "Ag 4d": 3, "the rest": 20}, "states_at_the_fermi_level_per_eV_per_atom_of_its_element": {"La 5d": 1.16, "La 4f": 0.13, "Ni 3d": 0.55, "Ag 4d": 0.076}}, "structure": {"cell": {"a": 3.699, "c": 15.302}, "sites": [["La", "2g", 0, 0, 0.1075], ["La", "2g", 0, 0, 0.3701], ["Ni", "1c", 0.5, 0.5, 0], ["Ag", "1d", 0.5, 0.5, 0.5], ["Ag", "2h", 0.5, 0.5, 0.242]], "relaxed_in": "r²SCAN", "starting_structure": "a calculated one from the Alexandria database"}, "ground_state": {"method": "r²SCAN", "program": "our DFT code", "energy_above_hull_meV_per_atom": 38, "magnetic_order": "none"}, "notes_on_the_results": {"notes": ["Within 1.5 eV of the Fermi level the density of states, per eV and atom and averaged over about 0.1 eV, is highest (2.03) at the upper end of that range. Within 1.5 eV of the Fermi level it is lowest (0.34) at −1.30 eV."]}, "run_times": {"this_property": ["Our DFT code, r²SCAN single point with density of states (8 atoms, 300 k-points, 1,620-point k-mesh for the density of states): 19 s on 16 vCPUs (AMD EPYC)."]}}